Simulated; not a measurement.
{"formula": "Pa2Se4Br", "space_group": "Ima2", "property": "Bader charges", "method": {"name": "r²SCAN+rVV10, with Bader's analysis of the density", "program": "our DFT code", "known_error": "In our tests on over 100 crystals, our DFT code's and VASP's mean charges of an element differed by 0.01 e in the median, and by about 0.3 e at most, in perchlorates, where our DFT code's match a calculation with all the electrons."}, "notes": ["Sites are numbered by element in the order of the structure's list, and are given only where an element's atoms differ by 0.05 e or more.", "A Bader charge is not an oxidation state: in a salt it's usually smaller, and in an alloy it also counts how the atoms share the space.", "Our own script averages the atoms' charges, and gives any maximum of the density on a bond between two like atoms of a non-metal or metalloid to those atoms.", "Electrons between the atoms, as in an electride, count as an atom's unless the density has a maximum there.", "The values leave out spin–orbit coupling.", "The remaining notes are on the crystal's structure and ground state.", "Few compounds of Pa have been made, so a missing competing phase is likelier than usual.", "A partly filled 5f shell has several states in r²SCAN, and a calculation can end in one that is up to 0.1 eV per atom above the lowest, with another gap and another ranking of the magnetic orders.", "r²SCAN puts the filled 5f levels of protactinium too high and the empty ones too low, which can close a gap, and then makes its magnetic order unreliable.", "r²SCAN+rVV10 can give a metal moments that are too large, or that the real one lacks, and can choose the wrong order."], "caution": "The crystal's structure or ground state is in some doubt; see the notes after the results.", "structure": {"cell": {"a": 7.878, "b": 14.106, "c": 7.167}, "sites": [["Pa", "4a", 0, 0, 0], ["Pa", "4b", 0.25, 0.1964, 0.4119], ["Se", "4b", 0.25, 0.0024, 0.292], ["Se", "4b", 0.25, 0.1095, 0.7708], ["Se", "8c", 0.0084, 0.2009, 0.1311], ["Br", "4b", 0.25, 0.6131, 0.2915]], "relaxed_in": "r²SCAN+rVV10", "starting_structure": "a calculated one from the Alexandria database"}, "values": {"mean_charges_e": {"Pa": 2.12, "Se": -0.92, "Br": -0.58}, "charges_of_unlike_sites_e": {"Se1": -0.95, "Se2": -0.97, "Se3": -0.87}, "mean_basin_volumes_Å3": {"Pa": 20.4, "Se": 31.2, "Br": 32.6}}, "ground_state": {"method": "r²SCAN+rVV10", "program": "our DFT code", "energy_above_hull_meV_per_atom": 35, "magnetic_order": "ferromagnetic", "kind_of_order_is_decided_in_this_method": false}, "notes_on_the_results": {"notes": ["The remaining notes are on the crystal's structure and ground state.", "The ground state's moments on protactinium are the spins alone, without the orbital moments that spin–orbit coupling brings. The real moments on protactinium, and their order, may be quite different, or they may vanish.", "The magnetic order is undecided, since the lowest states are too close to rank with confidence.", "Spin–orbit coupling takes the ground state's density of states at the Fermi level from 0.25 to 0.48 per eV per atom."]}, "run_times": {"this_property": ["Our DFT code, r²SCAN+rVV10 single point with Bader charges (14 atoms, 256 k-points, spin-polarised): 4.1 min on 16 vCPUs (Intel Xeon)."]}}